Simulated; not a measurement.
{"formula": "Nb4C2SbP", "space_group": "P-6m2", "property": "optical response and colour of a metal", "method": {"name": "r²SCAN", "program": "dft", "known_error": "In our tests on 21 metals, its reflectance near 633 nm missed the measured one by 4 percentage points in the median, but by 19 to 28 in copper, TiN and AuAl₂, and in an earlier test by 38 in VN."}, "notes": ["The spectrum is that of independent particles, without local fields or spin–orbit coupling. The free electrons' damping isn't calculated, but taken as 0.1 eV. The transitions between bands are smeared by 0.1 eV, and their lifetimes, which would smooth peaks and dips, are left out.", "A reflectance is a flat surface's at normal incidence, and the colour is that of its mirror reflection in daylight. They and ε are means over polarisations. The film is free-standing and has that mean ε, and the sunlight is AM1.5G. The sphere is far smaller than the wavelength, and a value for a range is a mean over photon energy. The dip is the lowest clear local minimum from 390 to 750 nm, and its place is only rough.", "The lowest plasmon is taken as the first energy at which ε₁ rises through zero with an ε₂ under 2, or under 5 if that zero is sharp. The strongest peak of energy loss can lie far higher. Over 8 eV ε₁ often grazes zero, so the plasmon can be many eV wide, and another zero could have counted. Its energy hasn't been tested against measurement."], "structure": {"cell": {"a": 3.327, "c": 12.336}, "sites": [["Nb", "2g", 0, 0, 0.3608], ["Nb", "2h", "1/3", "2/3", 0.1776], ["C", "2i", "2/3", "1/3", 0.2646], ["Sb", "1a", 0, 0, 0], ["P", "1d", "1/3", "2/3", 0.5]], "relaxed_in": "r²SCAN", "starting_structure": "a calculated one from the Open Quantum Materials Database"}, "values": {"unscreened_plasma_energy_of_free_electrons_eV": 4.53, "least_unscreened_plasma_energy_over_polarisations_eV": 4.43, "polarisation_of_plasmon_and_onset": "none, as they are those of the mean ε", "lowest_plasmon_eV": 20.82, "interband_onset_eV": null, "reflectance_percent": {"450 nm": 52, "550 nm": 58, "633 nm": 54, "650 nm": 54}, "permittivity_at_633_nm": {"ε1": 1.6, "ε2": 22}, "dip_in_reflectance": {"wavelength_nm": 610, "reflectance_percent": 54}, "interband_ε2": {"0.5 eV": 54, "0.75 eV": 38, "1 eV": 33, "1.25 eV": 40, "1.5 eV": 33, "2 eV": 22, "3 eV": 13, "5 eV": 12}, "colour_CIELAB": {"L*": 79, "a*": -4, "b*": 4, "C*": 6}, "sunlight_absorbed_by_an_opaque_piece_percent": 41, "daylight_through_a_10_nm_film_percent": 20, "width_of_hyperbolic_range_eV": 0.0, "absorption_of_a_small_sphere_in_water_um2_per_um3": {"400 to 700 nm": 14, "700 to 1350 nm": 4.6}, "mean_interband_ε2_from_800_to_2500_nm": 39}, "ground_state": {"method": "r²SCAN", "program": "dft", "energy_above_hull_meV_per_atom": 45, "magnetic_order": "none"}, "notes_on_the_results": {"notes": ["The free electrons' plasma energy is 4.53 eV (4.6 across c and 4.4 along c). The mean ε₁ first rises through zero at 0.91 eV, but with an ε₂ of 35 that is too damped to count as a plasmon. The lowest zero that is sharp, or has little loss, is the plasmon at 20.82 eV.", "Up to 8 eV, the mean ε₂ of the transitions between bands has a local peak of 42 at 1.2 eV. It is already over 1 at 0.3 eV, the lowest energy that is looked at, so no onset is given. A clear window, in which it stays under 1 just above the plasmon, is looked for only where the plasmon lies under 5 eV.", "At 633 nm, by axis, ε is 6.0 + 20i across c and −7.3 + 26i along c. Depending on the polarisation, it reflects 50% across c and 63% along c, a contrast of 14 points by the unrounded values.", "The absorption of a small sphere of it in water has no strong, clear peak between 0.5 and 5 eV, but rises to 43 μm² per μm³ by 5 eV. The sphere's plasmon needs ε₁ near −3.5 and a small ε₂.", "From 2.46 eV to 3.60 eV, ε₁ is negative for one polarisation and positive for another, and that is the widest of several such stretches. But to count as hyperbolic it has to be larger in size than ε₂ in both, and no such range is 0.05 eV wide. Within that stretch it comes nearest at 2.72 eV, where ε is 3.4 + 16i across c and −8.2 + 16i along c."]}, "run_times": {"this_property": ["r²SCAN single point with independent-particle optics (8 atoms, 676 k-points, 99 bands, k·p interpolation between the k-points): 73 s on 4 vCPUs (Intel Xeon)."]}}